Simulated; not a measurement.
{"fragment": "SiHCl3", "formula": "SiHCl3", "face": "ZrSi₂(021)", "about": "Part of a network of reactions for the thermal atomic layer deposition of ZrSi2 on itself. The slab was cut from the crystal at rev-vdW-DF2's lattice (a = 3.698, b = 14.789, c = 3.674 Å), and is 8.9 Å thick, with its lowest 56% of atoms held and Si outermost. In rev-vdW-DF2 it had the lowest surface energy, by only 2.8%, of 36 endings of 9 low-index faces that aren't polar, each in its smallest cell, at chemical potentials midway between those of the film's equilibria with its two neighbouring solids. In rev-vdW-DF2's tests of this slab with Cl, CO and an adatom, a finer k-mesh than the energies' moved an energy of adsorption by up to 0.02 eV (1.3%), a wider cell (where the site was the same) by 0.03 eV (2.3%), and more held layers by 0.10 eV (7.1%), where the percentages are of those energies' mean size. By rev-vdW-DF2's static energies this ending would take up more Si even at the film's Si-poor limit, so a lone fragment here binds to a face that would probably be partly covered.", "method": "Plane-wave PAW DFT. rev-vdW-DF2 made the structures and vibrations, from starts that learned potentials proposed, and r²SCAN+rVV10, optB88-vdW and RPBE are single points on those structures. optB88-vdW is close kin to rev-vdW-DF2, so their agreement shows little, and RPBE has no dispersion, so it binds large fragments too weakly. A star marks what is adsorbed. Each fragment is alone in its cell on a clean face, where a film that grows is crowded and rough. Energies are electronic, with no zero-point energy unless they say so. The slab is Zr18Si36, with its lowest 30 atoms held, in a cell of 0.92 nm² by 27.5 Å, with a dipole correction. Its k-mesh is 2×2 shifted for structures and 3×3 for energies, which are extrapolated from a Gaussian smearing of 0.2 eV. Each energy had a search for lower electronic states. rev-vdW-DF2's also tested for a magnet, and the other methods have spin only where it found one. Free molecules and solids were relaxed in rev-vdW-DF2 too, in cells and meshes of their own, and each method has one cutoff for them and the slab. Atoms count as bonded within 1.22 times the sum of their covalent radii plus 0.1 Å, and hollows of different stacking aren't told apart. Wavenumbers are with the slab held still, so by the reduced mass the stretch of a bond to one of its atoms is too low, by up to about half where that atom is much the lighter.", "search": "The learned potential PET-MAD relaxed 112 starts, which were made by bringing the free molecule down onto the face, so a form that lies behind a barrier isn't among them. It then tried 64 changes to the lowest. Another learned potential relaxed 144 more starts. DFT relaxed 5 of the proposed structures.", "known_errors": ["Against 9 binding energies of H, O and small molecules on Ru, Rh and Ir, derived from measurements, the mean absolute error was 0.33 eV (29% of the mean size) in rev-vdW-DF2, 0.49 (43%) in r²SCAN+rVV10, 0.33 (29%) in optB88-vdW and 0.29 (25%) in RPBE. In rev-vdW-DF2, all of them were too strong. RPBE's error is mostly that of NH₃ and two alkanes, which it binds too weakly or not at all. In rev-vdW-DF2, 7 differences between them of over 0.2 eV (0.61 on average) were 25% off, and 100% had the right sign. So rev-vdW-DF2 missed our pass mark (0.2 eV and 25%, with differences under 50% off and 85% right in sign). Trends between faces are barely tested. No measured case had a halogen, a precursor or a large ligand, or was on Mo or a compound.", "A random 75 early fragments were searched again, about three times as hard and from another seed. In rev-vdW-DF2 that found a state over 0.1 eV lower (3% of a mean formation energy) in 6 of them, by at most 0.8 eV. The larger ones among them had had about 50 to 65 starts on PET-MAD, where later ones have 112."], "adsorption_energy_eV": {"reaction": "SiHCl3(g) → SiHCl3*", "rev-vdW-DF2": -0.39, "r²SCAN+rVV10": -0.39, "optB88-vdW": -0.47, "RPBE": 0.29, "range": "0.76 eV, 197% of their mean size (0.08 eV without RPBE)", "signs": "differ, but only by RPBE's"}, "formation_energy_eV": {"reaction": "3 HCl(g) + SiH4(g) → SiHCl3* + 3 H2(g)", "rev-vdW-DF2": -2.8, "r²SCAN+rVV10": -2.93, "optB88-vdW": -2.97, "RPBE": -1.85, "range": "1.12 eV, 42% of their mean size (0.17 eV without RPBE)", "signs": "agree"}, "desorption": {"about": "Whole, by detailed balance with an ideal gas, assuming that every collision sticks with no barrier, on 15 sites a nm². It may react sooner. The adsorbate's atoms vibrate harmonically on a rigid slab, with imaginary modes and those under 50 cm⁻¹ raised to that, which understates the entropy of what is loosely bound.", "°C": [200, 300, 400], "rev-vdW-DF2_zero_point_change_on_adsorbing_eV": -0.0, "free_energy_of_adsorption_at_10_Pa_eV": {"rev-vdW-DF2": [0.8, 1.03, 1.26], "r²SCAN+rVV10": [0.79, 1.02, 1.25], "optB88-vdW": [0.71, 0.95, 1.18]}, "log10_rate_constant_per_s": {"rev-vdW-DF2": [12.3, 12.9, 13.2], "r²SCAN+rVV10": [12.3, 12.8, 13.2], "optB88-vdW": [11.4, 12.1, 12.6], "range": [0.9, 0.8, 0.6]}, "unbound_at_this_structure_or_too_weakly_bound_for_a_rate_in": ["RPBE"]}, "in_rev-vdW-DF2": {"bonded": "H to 1 Zr", "bonds_to_the_slab_Å": {"H3–Zr(s)": [2.27]}, "own_bonds_Å": {"Cl1–Si2": 2.04, "Si2–H3": 1.49, "Si2–Cl4": 2.04, "Si2–Cl5": 2.04}, "bader_charge_e": -0.08, "bader_charges_e": {"Cl1": -0.74, "Si2": 2.8, "H3": -0.68, "Cl4": -0.73, "Cl5": -0.73}, "work_function_eV": {"clean": 4.95, "with_it": 4.86}, "d_band_centre_of_the_bonded_atoms_when_clean_eV": 1.31, "largest_move_of_a_slab_atom_Å": 0.06, "wavenumbers_cm-1": "13 17 18 42 52 63 166 169 241 456 576 577 626 660 2148", "poses_and_their_eV_above_it_on_the_structures_mesh": [["H to 1 Zr", 0.0], ["no bond to the slab", 0.03]], "structure_Å": "Cl1 0.00 0.00 3.02; Si2 -1.83 -0.81 2.67; H3 -2.22 -0.58 1.25; Cl4 -3.26 0.14 3.78; Cl5 -1.84 -2.81 3.06; Zr(s) -2.26 -0.54 -1.02"}, "run_times": ["a search for a fragment's poses with the learned potential PET-MAD (59 atoms): 210 s on 16 vCPUs (AMD EPYC).", "relaxations with a learned potential, and not DFT (59 atoms): 14 s on one shared H100.", "rev-vdW-DF2 relaxation of a slab, 6 runs (54 to 59 atoms): 18 to 139 s each on 16 vCPUs (AMD EPYC, Intel Xeon).", "rev-vdW-DF2 single point on a slab, with a search for lower electronic states, 3 runs (54 to 59 atoms): 10 to 330 s each on 16 vCPUs (AMD EPYC, Intel Xeon).", "r²SCAN+rVV10 single point on a slab, with a search for lower electronic states, 2 runs (54 to 59 atoms): 67 to 227 s each on 16 vCPUs (AMD EPYC, Intel Xeon).", "optB88-vdW single point on a slab, with a search for lower electronic states, 2 runs (54 to 59 atoms): 25 to 75 s each on 16 vCPUs (AMD EPYC, Intel Xeon).", "RPBE single point on a slab, with a search for lower electronic states, 2 runs (54 to 59 atoms): 23 to 42 s each on 16 vCPUs (Intel Xeon).", "rev-vdW-DF2 force constants of an adsorbate by finite differences in the DFT code (59 atoms): 184 s on 16 vCPUs (AMD EPYC)."]}